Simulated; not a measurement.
{"film": "amorphous In–Si oxide (In:Si = 14:1)", "defect": "one added H", "series": "Added H atoms in amorphous In–Si oxide (In:Si = 14:1), from site to site", "method": "Plane-wave PAW DFT in our DFT code, at the one k-point (¼, ¼, ¼) and at the film's own fixed lattice. r²SCAN found the structures, with the middle of a smooth cutoff at 330 eV in the searches and then at 540 eV. HSE06, DD-PBE0 and HISS are single points at those structures, at 510 eV. DD-PBE0 has 1/ε∞ = 0.252 of exact exchange, by the film's calculated ε∞, and HISS is a double range-separated hybrid. An even number of electrons was relaxed without spin, and then tested for a lower magnetic state in r²SCAN, but in the hybrids only at saddles with a narrow gap. \"HSE06, relaxed\" is no single point, but has each structure converged again in HSE06. At each charge DFT relaxed starting structures about the site, and for a full shell that stayed there a learned potential proposed more. The lowest form at the site was taken, which needn't be the lowest in the cell. Where hops were searched, it then settled, step by step, into any lower minimum that it reaches with its electrons kept, either over less than 0.2 eV or, if that minimum is no hop away, by a way no higher than its lowest hop. Values are for the settled form unless they say otherwise. H was searched throughout one sphere, of radius 3.5 Å about an O, so its forms lie at different places. At +1 it's a hydroxyl. At −1 it was searched as H⁻ on metal, and separately as a hydroxyl beside two electrons that metals trap within 4.2 Å of the H, and a level takes the lower of those in each method unless it says otherwise. That second search mostly began by drawing two metals together as the O between them made way, or by making room for a lone pair on any Sn, Sb or Ge. It had no learned potential, hops or settling, so how fast its form arises is unknown, and charge 0 wasn't started from it. A formation energy has the Fermi level at the conduction edge, counts O from ½O₂ and H from ½H₂ at rest, and has Kumagai and Oba's correction for a charge's images. A level (q/q′) is the Fermi level at which those charges tie. Levels are counted from the same method's conduction edge in the perfect cell, with its atoms at rest, so a negative one is in the gap and a positive one in the band. That edge is at Γ, from a 2×2×2 mesh. Electrons that spread over more than a quarter of the atoms are the band's, and give no value. Atoms' shares and charges, lengths and harmonic wavenumbers are r²SCAN's. A free energy adds the ideal gas and three modes for each atom that comes or goes, and no other change in the film's vibrations or edges. To see whether the glass itself had relaxed, each full shell's form was undone, with any missing O put back in the best of up to 25 holes. A form one hop away wasn't, and may include such a gain. It's the end of one of the lowest few hops, and others may end lower. A metal counts as bonded to O and to H within 2.65 and 2.45 Å for In and 2.15 and 1.95 Å for Si. A bond to O is broken or made if it passes that by 0.15 Å on both sides. Coordinates are in Å from the O, the vacant site, the H or the middle of two H.", "film's_making": "The film is modelled by 6 cubic and periodic cells of 152 atoms, with no surface and no hydrogen of their own. They're fully oxidised (In at +3, Si at +4), so no cation dopes them, and they have no carriers. A learned potential cooled each from a melt, at 30 K/ps from 1,900 to 700 K, at no pressure. Its cations began mixed at random, and cells so small can't show whether they would separate. 1 more of this film's cells was dropped for beginning to crystallise. r²SCAN relaxed the cells to zero pressure, though a cube keeps a shear stress, mostly of 1 to 2 GPa, and aged them: it put a vacancy (neutral, and +2) or a proton at each O, or a hydride beside each metal atom, relaxed, undid that and relaxed again, and kept forms that were over 0.04 eV lower with no O–O or metal–metal bond. A wider search can still find lower ones. A sputtered or ALD film isn't made so, and its structure may differ.", "known_errors": "A random sample of defects was repeated, across some tens of amorphous oxides of In or Sn with various other cations. At the same structures, 34 r²SCAN levels differed in VASP by 0.03 eV, and 70 formation energies by 0.05 (root mean squares; 2 and 4% of the gap). From each method's conduction edge, 136 levels lay on average 0.53 eV higher in r²SCAN than in the RPA with G₀W₀'s edge, and 0.38 higher in HSE06 (20 and 14% of G₀W₀'s gap). DD-PBE0's and HISS's differed from the RPA's by 2 and 4% of it (root mean squares), though their gaps are 19 and 23% wider. None of those was a one-electron level, or that of a hydroxyl's own search. At 16 sites in ten oxides with other cations than In, Ga and Zn, about 50% more starts were added to r²SCAN's search for a hydroxyl at −1. Fourteen kept their energy within 0.05 eV. One came out 0.09 eV higher, and one 0.74 lower, which lowers its level by about a third of r²SCAN's gap. The following tests are of the same methods in amorphous In–Ga–Zn oxides. At 34 sites r²SCAN's search was repeated with twice the effort and another seed. Of their 60 forms, 49 kept their energy within 0.05 eV. Seven came out lower, by up to 0.4 eV (about 30% of r²SCAN's gap), and four higher, by up to 0.75. Forms in five compositions were relaxed again in cells eight times as large, in r²SCAN at the lower cutoff and with no new search. Some bare vacancies then gave their electrons to the band, and fell by 0.4 to 1.5 eV (30% of r²SCAN's gap or more), so the small cell can hold forms that a film wouldn't. They were all three neutral ones whose filled level lay within 0.3 eV of the conduction edge, three of 13 from there to 0.7, and seven of nine at +1 within 0.6, but none of 13 deeper forms. With electrons kept at the defect, 39 levels moved by 0.05 eV (root mean square; 4% of that gap), and 81 formation energies by 0.06, but 20 others, in which more than five atoms move over 0.5 Å, by 0.18 (15%). Those tests were made before the hydroxyl was searched at −1. With about twice the starts its energy stayed within 0.05 eV at 17 of 24 sites, fell at six, by up to 0.3 eV (about 25% of r²SCAN's gap), and rose at one, by 0.4. A site then also starts from the whole cell's other minima, which lowered about one in eight, by a median of 0.3 eV and up to 1.2. Others may be missed by as much. In cells eight times as large, 20 forms with two electrons trapped beside one H were relaxed again too. Five of the nine whose filled level lay over r²SCAN's conduction edge or within 0.3 eV of it gave them to the band, but none of 11 deeper ones. With their electrons kept, their levels moved by 0.05 eV (root mean square; 3% of r²SCAN's gap). With the hydroxyl, 13 r²SCAN levels differed in VASP by 0.02 eV (2% of the gap), and 11 lay on average 0.57 eV over the RPA's, HSE06's 0.36 over, DD-PBE0's 0.04 under and HISS's 0.06 over (19, 12, 1 and 2% of G₀W₀'s gap). The correction for images puts its whole charge at the H, which by a model of two point charges lowers its level by about 0.02 eV.", "lab_check": "Nothing that this method gives for defects in this film has been checked against measurements. Against six measured amorphous oxides with Sn or Mg, HSE06's gaps were on average 31% too narrow, and HISS's and DD-PBE0's 12 and 15% off (root mean squares). What follows is of the same method in oxides of In, Ga and Zn alone. We found no measured thermodynamic level or formation energy of this defect in an amorphous film, so those and their trends with composition are unchecked. r²SCAN and HSE06 make H a shallow donor in crystalline ZnO, In₂O₃ and β-Ga₂O₃, as H or muonium is observed to be, while DD-PBE0 and HISS put its (+1/−1) level 0.3 eV under β-Ga₂O₃'s conduction edge. In dense amorphous InGaZnO₄ each method makes the lowest H⁺ stabler than the lowest H⁻ up to the conduction edge, in all eight cells, and in HSE06 no neutral atom was stable at any of 58 sites, as measured carriers and muons imply. A hydroxyl beside two trapped electrons, which was searched after that check, is stabler than the cell's lowest H⁺ at the edge in one of them in DD-PBE0 and HISS, and in none in r²SCAN or HSE06. With no bar set, H⁻'s filled level there (at the 50 or so sites where it stood out from the valence band) was on average 27% shallower in HSE06 than a measured state that grows with H but may be OH's, and 3 to 6% deeper in HISS and DD-PBE0. Five of hydrogen's harmonic wavenumbers in crystalline ZnO and In₂O₃ were 5.3% from measured ones in r²SCAN (root mean square, with the stretches' anharmonicity taken out), which just misses our bar of 5%. HSE06's gap of amorphous InGaZnO₄ is 21% under measured ones, and DD-PBE0's and HISS's are 8 to 9% over.", "cell": {"atoms": "In56 Si4 O92", "side_Å": 12.56, "film's_density_g/cm³": 6.66}, "site": "cell 1, site 150, an O that was chosen at random, apart from its cell's others", "cell's_gap_eV": {"r²SCAN": 1.06, "HSE06": 2.05, "DD-PBE0": 2.76, "HISS": 3.02, "HSE06, relaxed": 2.12}, "calculated_static_permittivity_in_the_correction": 15.2, "charges": [{"charge": "+1", "starting_structures": "56, of which 11 went to another place or bonding", "hydrogen_is": "a hydroxyl", "hydrogen": [{"nearest_O_Å": 0.996, "next_O_Å": 1.68, "between_those_O_Å": 2.67, "nearest_O's_metals": "In at 2.18 Å (5 O), In at 2.26 Å (6 O), In at 2.51 Å (6 O)", "Bader_charge_e": 0.59}], "from_the_chosen_site_Å": 3.35, "film's_change": {"furthest_move": "O by 0.40 Å"}, "atoms_within_3.5_Å_xyz": "H 0.00 0.00 0.00; O -0.88 -0.28 0.38; O 1.56 0.51 -0.39; In 0.64 2.29 0.10; In -0.59 -2.33 -0.31; O 0.08 -1.46 -2.14; O -0.77 1.82 -1.75; O 0.87 1.19 2.26; In -2.43 0.81 -0.85; In -0.07 -0.76 2.71; In 1.86 -0.36 -2.25; In 2.57 0.20 1.43; O -1.27 2.90 0.82; O -0.66 -2.67 1.82; O 1.89 -1.44 2.41; O 1.37 -3.12 -0.13", "H's_wavenumbers_cm⁻¹": [3080, 1245, 970], "formation_energy_eV": {"r²SCAN": -1.25, "HSE06": -1.21, "DD-PBE0": -0.91, "HISS": -0.91, "HSE06, relaxed": -1.18}, "of_which_the_images'_correction_in_r²SCAN_eV": 0.1, "to_add_for_a_free_energy_eV": {"for its H, against 0.05 bar of H₂": {"100 °C": 0.45}}}, {"charge": "0", "searched_without": "any start from the hydroxyl beside trapped electrons, which with one electron may be a form too, and the lowest", "starting_structures": "2, of which 2 gave electrons to the conduction band", "no_form": "r²SCAN found none here, and the hybrids weren't tried."}, {"charge": "−1", "searched_as": "H⁻ on metal", "starting_structures": "45, of which 16 gave electrons to the conduction band and 2 went to another place or bonding", "hydrogen_is": "H on metal", "hydrogen": [{"nearest_O_Å": 2.444, "its_metals": "In at 1.94 Å (5 O), In at 2.14 Å (6 O), In at 2.19 Å (5 O)", "Bader_charge_e": -0.49}], "from_the_chosen_site_Å": 2.32, "film's_change": {"furthest_move": "O by 0.39 Å"}, "atoms_within_3.5_Å_xyz": "H 0.00 0.00 0.00; In -0.29 1.32 1.39; In 1.01 1.32 -1.36; In -0.77 -1.73 -1.09; O 1.81 1.24 1.08; O 0.68 -0.80 -2.25; O -2.21 -0.06 -1.25; O -0.29 2.62 -0.25; O -1.41 -2.24 0.79; O -2.01 0.33 2.07; O 0.84 -1.21 2.64; In 2.58 -0.68 1.43; O 2.39 -1.90 -0.21; In -3.40 0.17 0.47; O 3.01 0.62 -1.57; In -1.35 -1.61 2.76", "H's_wavenumbers_cm⁻¹": [1327, 837, 728], "highest_filled_Kohn–Sham_level_with_over_8%_on_H,_where_near_or_over_the_valence_edge_eV": {"r²SCAN": -0.59, "HSE06": -1.34, "DD-PBE0": -2.03, "HISS": -2.11, "HSE06, relaxed": -1.53}, "formation_energy_eV": {"r²SCAN": 1.89, "HSE06": 1.79, "DD-PBE0": 1.47, "HISS": 1.41, "HSE06, relaxed": 1.72}, "of_which_the_images'_correction_in_r²SCAN_eV": 0.1, "to_add_for_a_free_energy_eV": {"for its H, against 0.05 bar of H₂": {"100 °C": 0.29, "250 °C": 0.42}}}, {"charge": "−1", "searched_as": "a hydroxyl beside two trapped electrons", "starting_structures": "93, of which 64 gave electrons to the conduction band, 2 trapped their charge elsewhere in the film and 3 went to another place or bonding", "hydrogen_is": "a hydroxyl", "hydrogen": [{"nearest_O_Å": 0.979, "next_O_Å": 1.97, "between_those_O_Å": 2.9, "nearest_O's_metals": "In at 2.19 Å (6 O), In at 2.23 Å (5 O), In at 2.31 Å (6 O)", "Bader_charge_e": 0.57}], "trapped_electrons": {"of_the_highest_filled_level": "In with 4 O has 26% (and gains 0.73 e), In with 4 O has 12% (and gains 0.33 e)", "closest_of_those_metals": "In–In at 3.00 Å, against 3.34 in the perfect film"}, "from_the_chosen_site_Å": 2.05, "film's_change": {"furthest_move": "O by 2.26 Å", "move_over_0.5_Å": "3 O", "bonds_broken": "4 In–O", "bonds_made": "3 In–O"}, "atoms_within_3.5_Å_xyz": "H 0.00 0.00 0.00; O -0.78 0.51 -0.29; O 1.49 -1.28 -0.13; In -1.40 -1.46 -1.13; O 1.04 1.78 1.14; In 1.93 -0.12 1.58; In 0.33 2.14 -1.24; In -1.03 1.94 1.51; O -0.04 -0.97 -2.57; O 0.11 -0.67 2.68; O -2.09 -1.76 0.79; O 2.16 1.13 -1.58; In 2.08 -0.87 -2.18; O -1.03 3.30 -0.07", "H's_wavenumbers_cm⁻¹": [3470, 1114, 768], "trapped_electrons'_Kohn–Sham_level_eV": {"r²SCAN": -0.15, "HSE06": -0.62, "DD-PBE0": -1.28, "HISS": -1.1, "HSE06, relaxed": -0.73}, "formation_energy_eV": {"r²SCAN": 1.72, "HSE06": 1.49, "DD-PBE0": 1.19, "HISS": 1.18, "HSE06, relaxed": 1.44}, "of_which_the_images'_correction_in_r²SCAN_eV": 0.07, "to_add_for_a_free_energy_eV": {"for its H, against 0.05 bar of H₂": {"100 °C": 0.45}}, "relaxed_at_+1,_in_r²SCAN_at_the_lower_cutoff": {"over_the_form_given_at_+1_eV": 1.27, "film's_furthest_atom_from_its_first_place_Å": 2.22}}], "level_(+1/−1)_from_the_conduction_edge_eV": {"r²SCAN": 1.49, "HSE06": 1.35, "DD-PBE0": 1.05, "HISS": 1.05, "HSE06, relaxed": 1.31}, "that_level_with_each_form_at_−1_eV": {"searched as H⁻ on metal": {"r²SCAN": 1.57, "HSE06": 1.5, "DD-PBE0": 1.19, "HISS": 1.16, "HSE06, relaxed": 1.45}, "searched as a hydroxyl beside two trapped electrons": {"r²SCAN": 1.49, "HSE06": 1.35, "DD-PBE0": 1.05, "HISS": 1.05, "HSE06, relaxed": 1.31}}, "stable_charge_at_the_conduction_edge,_before_any_hop": {"r²SCAN": "+1", "HSE06": "+1", "DD-PBE0": "+1", "HISS": "+1", "HSE06, relaxed": "+1"}, "those_methods_agree_on_it": true, "notes": ["In the second form at −1, in r²SCAN, the highest filled level lies over the conduction edge or within 0.3 eV of it, so in a larger cell the band may take its electrons.", "In the second form at −1, a start whose charge was trapped further off, and so doesn't count as this defect's, lay 0.2 eV lower in the search."], "note_on_the_runs": "A run of rough relaxations has up to four, with the time of all and the steps of the longest.", "run_times": ["rough r²SCAN relaxations of a search, in our DFT code, 58 runs (152 to 153 atoms): 55 to 1,475 s each on 4 vCPUs (AMD EPYC, AMD EPYC 9755, Intel Xeon).", "relaxations with a learned potential, and not DFT, 2 runs (153 atoms): 7 to 9 s each on one shared H100.", "r²SCAN relaxation and single point, in our DFT code, 4 runs (152 to 153 atoms): 135 to 190 s each on 8 vCPUs (AMD EPYC, AMD EPYC 9755).", "single points in HSE06, DD-PBE0, HISS, with the search for lower states, in our DFT code, 4 runs (152 to 153 atoms): 34 to 37 s each on one H100.", "HSE06 relaxation and single point, in our DFT code, 4 runs (152 to 153 atoms): 20 to 23 s each on one H100.", "r²SCAN force constants by finite differences, in our DFT code, 3 runs (153 atoms): 158 to 373 s each on 8 vCPUs (AMD EPYC, AMD EPYC 9755).", "the molecule H₂ in each method, in our DFT code (2 atoms): 55 s on one H200.", "single points in r²SCAN, HSE06, DD-PBE0, HISS, with the search for lower states, in our DFT code (152 atoms): 98 s on one H100.", "single points in HSE06, with the search for lower states, in our DFT code (152 atoms): 32 s on one H100."]}